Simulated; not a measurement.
{"material": "A free film of tetragonal (P4₂/nmc) Hf0.5Zr0.5O2 with (100) faces, 8 layers of cations thick, at its crystal's own lattice, with 3 × (O replaced by 2 F) on each face of the cell", "series": ["A free film of tetragonal (P4₂/nmc) Hf0.5Zr0.5O2 with (100) faces, 8 layers of cations thick, at its crystal's own lattice, with both faces ended alike. What changes is the ending.", "A free film of a compound in the phase tetragonal (P4₂/nmc) with (100) faces, 8 layers of cations thick, at its crystal's own lattice, with 3 × (O replaced by 2 F) on each face of the cell. What changes is the compound.", "A free film of Hf0.5Zr0.5O2 with faces that come from the fluorite cube's {110}, 8 layers of cations thick, at its crystal's own lattice, with 3 × (O replaced by 2 F) on each face of the cell. What changes is the phase and its face.", "A free film of tetragonal (P4₂/nmc) Hf0.5Zr0.5O2 with (100) faces, 8 layers of cations thick, at its crystal's own lattice, with n × (O replaced by 2 F) on each face of the cell. What changes is the number n."], "method": "Plane-wave PAW DFT in VASP 6.6.1, with static nuclei and a 600 eV cutoff, on a neutral periodic film of Zr8Hf8O26F12 with 14 Å of vacuum and a dipole correction. It was cut from the crystal's r²SCAN+rVV10 structure (indexed on a cell of 3.580, 3.580 and 5.181 Å at 90.0°, 90.0° and 90.0°), with a face of 5.181 × 7.160 Å at 90.0°. Hf and Zr fill alternate planes, which cross the film. Energies are on a 2×1 k-mesh that is shifted off Γ. Levels are on a 2×2 one with Γ, which can miss a band's edge, and so are HSE06's energies, as differences from r²SCAN+rVV10's. One-shot HSE06 is HSE06's energy and levels on r²SCAN+rVV10's orbitals, without self-consistency. There is no vibrational energy, substrate or electrode. The learned potential PET-MAD, with an electrostatic term of ours, relaxed 1155 arrangements of a face on 2 cuts of the crystal, with the inside held, and then 87 whole films. It also relaxed 11 starts made from the forms that like films take at another thickness or strain, in a smaller cell or in a like compound, or from its own with Hf and Zr exchanged. With steps from PET-MAD, r²SCAN+rVV10 relaxed 9 structures, and this is the lowest that keeps the phase. The others ended -0.02, -0.03, +0.09, +0.70, +1.20, +1.34, +1.73 and +1.87 eV from it. One that only DFT keeps may have little or no barrier against leaving its phase. No larger cell was searched, and no other phase unless this film or a like one fell into it. Every atom was free, with no symmetry. The other functionals' values are single points on that structure and on its crystal's. By our own marks, a film keeps its phase if at most a twentieth of its middle layers' bonds break, as few are new, and as vectors they lie within 0.3 Å of the crystal's on average, and keep 40% of the differences between their lengths. A bond that moves by over 1.2 Å counts as broken.", "known_errors": ["We have no measured energy for this sort of ending.", "The crystals' ionisation energies in HSE06, one-shot or self-consistent, against 9 from photoemission on oxides and GaN: 7% off on average (our mark is 10%), and 3 are too large in size; the changes between them are 71% off (mark 50%), and 24 of 27 go the right way. This missed our marks.", "A search with twice the effort, from another seed, found a lower form, by over 0.02 J/m², in 3 of 34 films with an ending or moved ions that keep their phase. The largest gain was 0.09 J/m², or 8% of their mean surface energy.", "The records give the forms so found, but a film with no such start may have missed as much.", "In PBEsol, Quantum ESPRESSO's energies for each area differ from VASP's by 1.1% on average, in 82 of our bare films.", "On average over the 306 of our bare Hf0.5Zr0.5O2 films that had both, one-shot HSE06 differs from self-consistent HSE06 by 0.2% in the energy for each area, +0.05 eV (+0.6%) in the ionisation energy and +0.13 eV (+2.4%) in the gap."], "doubts": ["It was cut through a plane of cations, which left at least one face grooved or stepped, with its outer plane only partly filled. Its layers here are equal groups of cations in order of their heights as cut, and one may span two planes.", "Some of these results are doubtful; see the notes after them."], "thickness_at_the_crystal's_density_nm": 1.43, "r²SCAN+rVV10_phase": "Of the 96 bonds that its middle has as cut, it has broken 0, and it has made 0 new. As vectors they lie 0.07 Å from the crystal's, and have 93% of the differences between their lengths. The coordination there is 6.6. So it keeps its phase.", "energies": {"about": "The film's energy over that of its crystal and the gases, for the area of its two faces, so it's their mean. The cell takes up 12 HF and gives off 6 H2O, as free molecules at 0 K.", "surface_energy_J_per_m2": {"r²SCAN+rVV10": -1.065, "r²SCAN": -1.235, "PBEsol": -1.026, "LDA": -1.13, "one-shot HSE06": -1.109}, "the_compound's_usual_phase": "monoclinic (P2₁/c)", "the_film's_energy_over_that_phase's_crystal_and_the_gases_meV_per_cation": {"r²SCAN+rVV10": -213.7, "r²SCAN": -243.8, "PBEsol": -190.4, "LDA": -242.6, "one-shot HSE06": -195.4}, "its_own_crystal's_part_of_that_meV_per_cation": {"r²SCAN+rVV10": 94.5, "r²SCAN": 113.7, "PBEsol": 106.7, "LDA": 84.5, "one-shot HSE06": 125.5}, "coverage": "8.09 × (O replaced by 2 F) per nm²", "energy_of_the_change_from_the_bare_film_eV": {"for": "each (O replaced by 2 F)", "r²SCAN+rVV10": -2.289, "r²SCAN": -2.224, "PBEsol": -1.988, "LDA": -2.286, "one-shot HSE06": -2.047, "methods_agree_on_the_sign": "yes"}}, "r²SCAN+rVV10_stress": {"about": "The film's stress beyond its crystal's, as the mean of its two faces. It's positive where a face would shrink, and x is along the cell's first axis.", "surface_stress_N_per_m": {"xx": 1.0, "yy": -0.88, "xy": -0.08}}, "levels_eV": {"the_top's_vacuum_over_the_bottom's": {"r²SCAN+rVV10": 0.19, "r²SCAN": 0.19, "PBEsol": 0.18, "LDA": 0.18}, "about_the_edges": "Against the vacuum beside each face. The film's own edges are its last filled and first empty levels, wherever in the film they lie. The crystal's edges are those of the bulk, placed by the mean potential at the middle layers' cations, so they leave out surface states and confinement.", "the_film's_own_edges": {"r²SCAN+rVV10": {"top": {"ionisation_energy": 9.7, "electron_affinity": 4.79}, "bottom": {"ionisation_energy": 9.51, "electron_affinity": 4.61}, "gap": 4.9}, "one-shot HSE06": {"top": {"ionisation_energy": 10.44, "electron_affinity": 4.27}, "bottom": {"ionisation_energy": 10.25, "electron_affinity": 4.08}, "gap": 6.17}}, "the_crystal's_edges": {"r²SCAN+rVV10": {"top": {"ionisation_energy": 9.67, "electron_affinity": 4.86}, "bottom": {"ionisation_energy": 9.48, "electron_affinity": 4.67}, "gap": 4.81}, "one-shot HSE06": {"top": {"ionisation_energy": 10.37, "electron_affinity": 4.36}, "bottom": {"ionisation_energy": 10.18, "electron_affinity": 4.17}, "gap": 6.01}}, "change_in_the_crystal's_ionisation_energy_from_the_bare_film_as_the_faces'_mean": {"r²SCAN+rVV10": 2.35, "one-shot HSE06": 2.35, "methods_agree_on_the_sign": "yes"}}, "r²SCAN+rVV10_structure": {"about": "Coordinations are Hoppe's effective ones, with their weighted bond lengths. An anion's charge is Bader's, with its hydrogens'. A face's anions are those down to 1.2 Å under its outer layer of cations.", "space_group_within_0.05_A": "P1", "its_cut_leaves_two_like_faces": true, "the_crystal": {"coordination": 6.7, "bond_A": 2.15, "bader_charge_e": 2.68, "anions": ["8 O on 4 cations at 2.22 Å, -1.34 e"]}, "layers_of_cations_from_the_top": {"coordination": [6.6, 7.1, 6.5, 6.7, 6.8, 6.4, 7.2, 6.5], "bond_A": [2.099, 2.145, 2.142, 2.144, 2.161, 2.127, 2.161, 2.097], "bader_charge_e": [2.76, 2.72, 2.68, 2.67, 2.69, 2.66, 2.74, 2.77]}, "each_face's_anions_and_any_foreign_ones_inside": {"top": ["1 F on 1 cation at 1.88 Å, -0.66 e", "4 F on 2 cations at 2.13 Å, -0.74 e", "1 F on 3 cations at 2.35 Å, -0.78 e", "1 O on 3 cations at 2.08 Å, -1.26 e", "2 O on 4 cations at 2.19 Å, -1.33 e"], "bottom": ["1 F on 1 cation at 1.89 Å, -0.66 e", "4 F on 2 cations at 2.14 Å, -0.74 e", "1 F on 3 cations at 2.34 Å, -0.79 e", "1 O on 3 cations at 2.08 Å, -1.26 e", "2 O on 4 cations at 2.19 Å, -1.33 e"]}, "cell_A": [[5.181, 0.0, 0.0], [0.0, 7.16, 0.0], [0.0, 0.0, 31.9]], "fractional_positions": {"F": "0.4902 0.9921 0.7799; 0.8222 0.1976 0.7251; 0.8242 0.7965 0.7240; 0.3236 0.2485 0.7168; 0.3226 0.7494 0.7151; 0.6903 0.4984 0.6715; 0.6960 0.9995 0.3286; 0.3233 0.2470 0.2857; 0.3247 0.7515 0.2841; 0.8288 0.2958 0.2764; 0.8266 0.6993 0.2755; 0.4921 0.4922 0.2201", "Hf": "0.5105 0.9990 0.7210; 0.0113 0.7548 0.6678; 0.4890 0.5010 0.6133; 0.9920 0.2524 0.5567; 0.4919 0.0009 0.5007; 0.9918 0.7523 0.4440; 0.4984 0.5018 0.3885; 0.0108 0.2546 0.3329", "O": "0.2169 0.0012 0.6685; 0.7224 0.9982 0.6644; 0.1739 0.5011 0.6605; 0.7934 0.7320 0.6135; 0.7932 0.2664 0.6131; 0.2945 0.7563 0.6119; 0.2942 0.2459 0.6116; 0.1949 0.4996 0.5576; 0.6988 0.0009 0.5566; 0.6877 0.4999 0.5561; 0.1913 0.0020 0.5554; 0.7921 0.2507 0.5006; 0.2916 0.2493 0.5004; 0.2916 0.7525 0.5003; 0.7922 0.7499 0.5000; 0.1911 0.5021 0.4455; 0.6893 0.9997 0.4452; 0.6986 0.5010 0.4433; 0.1956 0.9997 0.4431; 0.2931 0.7434 0.3892; 0.2938 0.2592 0.3888; 0.7924 0.7653 0.3876; 0.7931 0.2332 0.3872; 0.1747 0.0013 0.3405; 0.7214 0.4981 0.3362; 0.2167 0.5014 0.3323", "Zr": "0.0100 0.2504 0.6683; 0.4987 0.0015 0.6118; 0.9919 0.7489 0.5565; 0.4920 0.5008 0.5000; 0.9918 0.2494 0.4442; 0.4884 0.0012 0.3876; 0.0098 0.7507 0.3324; 0.5095 0.4993 0.2791"}}, "notes_on_the_results": {"doubts": ["It lies on another cut of the crystal than the one that breaks the fewest bonds, on which it ended higher or left its phase. Like films may lie on either cut, and a difference between them can be mainly due to that.", "The bare film that its change counts from lies on another cut of the crystal, so that change includes rearranging the film from one cut to the other.", "The bare film that its change counts from is only metastable, 0.30 J/m² over one that has left the phase, in r²SCAN+rVV10."]}, "run_times": ["a crystal's r²SCAN+rVV10 relaxation in VASP, with steps from PET-MAD, 2 runs (12 atoms): 255 to 258 s each on 16 vCPUs (AMD EPYC).", "a search of the faces with the learned potential PET-MAD, 6 runs (48 to 54 atoms): 225 to 532 s each on 16 vCPUs (AMD EPYC, Intel Xeon).", "a film's r²SCAN+rVV10 relaxation in VASP, with steps from PET-MAD, 17 runs (48 to 54 atoms): 424 to 2,203 s each on 16 vCPUs (AMD EPYC, Intel Xeon).", "relaxations with the learned potential PET-MAD, 7 runs (48 to 54 atoms): 36 to 138 s each on 8 vCPUs (AMD EPYC, Intel Xeon).", "a film's single points in VASP, in r²SCAN+rVV10, r²SCAN, PBEsol and the LDA, with Bader's charges by critic2, 2 runs (48 to 54 atoms): 648 to 709 s each on 16 vCPUs (AMD EPYC, Intel Xeon).", "a film's one-shot HSE06 single point in VASP, after one in r²SCAN+rVV10, 2 runs (48 to 54 atoms): 612 to 1,549 s each on 16 vCPUs (AMD EPYC).", "a crystal's single points in VASP, in r²SCAN+rVV10, r²SCAN, PBEsol and the LDA, with Bader's charges by critic2 (12 atoms): 167 s on 8 vCPUs (AMD EPYC).", "a crystal's one-shot HSE06 single point in VASP, after one in r²SCAN+rVV10, 3 runs (12 atoms): 121 to 210 s each on 8 vCPUs (AMD EPYC, Intel Xeon).", "a crystal's single points in VASP, in r²SCAN+rVV10, r²SCAN, PBEsol and the LDA, with Bader's charges by critic2, 2 runs (12 atoms): 173 to 322 s each on 16 vCPUs (AMD EPYC).", "a film's HSE06 single point in VASP, after one in r²SCAN+rVV10 (48 atoms): 4,348 s on 32 vCPUs (AMD EPYC).", "a crystal's HSE06 single point in VASP, after one in r²SCAN+rVV10 (12 atoms): 1,375 s on 32 vCPUs (AMD EPYC).", "a molecule's r²SCAN+rVV10 relaxation in VASP, and its single points in the other functionals, 2 runs (2 to 3 atoms): 457 to 496 s each on 16 vCPUs (AMD EPYC)."]}